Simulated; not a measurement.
{"formula": "Y6Ni2Sb", "space_group": "Immm", "property": "plasma frequency and Fermi velocity", "method": {"name": "r²SCAN", "program": "The DFT code and BoltzTraP2 26.3.1", "known_error": "In our tests on 28 metals, its plasma frequencies missed the measured ones by 13% in the median and were mostly too high, most of all in the magnets Fe and FeSn, at 1.7 and 2.6 times the measured."}, "notes": ["BoltzTraP2 interpolated the bands from 1530 irreducible k-points. The sums over the Fermi surface are at 300 K, without spin–orbit coupling. The plasma frequency is Drude's, unscreened. All electrons are taken to have one mean free path λ, which isn't calculated. Correlations that make electrons heavier are left out."], "values": {"plasma_frequency_eV": 1.47, "rms_fermi_velocity_1e5_m_per_s": 1.58, "resistivity_times_mean_free_path_1e-16_ohm_m2": 39.5, "lowest_plasma_frequency_eV": 1.42, "highest_plasma_frequency_eV": 1.52, "resistivity_times_mean_free_path_along_best_axis_1e-16_ohm_m2": 36.9, "resistivity_times_mean_free_path_along_worst_axis_1e-16_ohm_m2": 42.2}, "structure": {"cell": {"a": 9.297, "b": 9.861, "c": 10.163}, "sites": [["Y", "8l", 0, 0.2943, 0.2243], ["Y", "8m", 0.189, 0, 0.1725], ["Y", "8n", 0.2966, 0.3202, 0], ["Ni", "4g", 0, 0.1432, 0], ["Ni", "4i", 0, 0, 0.3757], ["Sb", "2b", 0, 0.5, 0.5], ["Sb", "2d", 0.5, 0, 0.5]], "relaxed_in": "r²SCAN", "starting_structure": "a calculated one from the Alexandria database"}, "ground_state": {"method": "r²SCAN", "program": "dft", "energy_above_hull_meV_per_atom": 63, "magnetic_order": "none"}, "notes_on_the_results": {"notes": ["The plasma frequency is 1.52 eV along b, 1.48 along c and 1.42 along a, with a root mean square of 1.47. On their own k-mesh, these sums have 0.86 states per eV and atom at the Fermi level.", "The resistivity times λ is 36.9 × 10⁻¹⁶ Ω m² along b, 39.8 along c and 42.2 along a, with a harmonic mean of 39.5."]}, "run_times": {"this_property": ["r²SCAN single point with band energies, 10 runs (18 atoms, 96 k-points): from 14 s (bands at 38 k-points) to 71 s (bands at 765 k-points) on 16 vCPUs (AMD EPYC), summing to 6.5 min.", "BoltzTraP2, band interpolation and Boltzmann transport, 5 runs (18 atoms): from 2 s (10 bands, 38 irreducible k-points) to 15 s (11 bands, 1,530 irreducible k-points) on 4 vCPUs (Intel Xeon), summing to 26 s.", "Together these used 1.7 vCPU-hours."]}}